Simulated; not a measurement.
{"formula": "MoO2F", "space_group": "Cm", "property": "plasma frequency and Fermi velocity", "method": {"name": "r²SCAN+U (U = 2.7 eV on Mo)", "program": "The DFT code and BoltzTraP2 26.3.1", "known_error": "In our tests on 28 metals, its plasma frequencies missed the measured ones by 13% in the median and were mostly too high, most of all in the magnets Fe and FeSn, at 1.7 and 2.6 times the measured."}, "notes": ["BoltzTraP2 interpolated the bands from 632 irreducible k-points. The sums over the Fermi surface are at 300 K, without spin–orbit coupling. The plasma frequency is Drude's, unscreened. All electrons are taken to have one mean free path λ, which isn't calculated. Correlations that make electrons heavier are left out.", "These figures depend on the U, and this method can leave a real Mott insulator metallic.", "These are the figures of the magnetic order that is given, and can change much with that order.", "The remaining notes are on the crystal's structure and ground state.", "r²SCAN+U can choose the wrong magnetic order, or give one to a crystal that really has none.", "With a U, an order of the d orbitals can distort a crystal far more than it really does."], "caution": "The crystal's structure or ground state is in some doubt; see the notes after the results.", "values": {"plasma_frequency_eV": 3.17, "rms_fermi_velocity_1e5_m_per_s": 6.69, "resistivity_times_mean_free_path_1e-16_ohm_m2": 33.4, "lowest_plasma_frequency_eV": 0.72, "highest_plasma_frequency_eV": 5.01, "resistivity_times_mean_free_path_along_best_axis_1e-16_ohm_m2": 13.7, "resistivity_times_mean_free_path_along_worst_axis_1e-16_ohm_m2": 553}, "structure": {"cell": {"a": 7.854, "b": 7.507, "c": 5.557, "beta": 134.85}, "sites": [["Mo", "2a", 0, 0, 0], ["Mo", "2a", 0.4994, 0, 0.9425], ["O", "2a", 0.2462, 0, 0.4909], ["O", "2a", 0.7399, 0, 0.9691], ["O", "4b", 0.4997, 0.25, 0.9775], ["F", "2a", 0.2679, 0, 0.0083], ["F", "2a", 0.7511, 0, 0.4737]], "relaxed_in": "r²SCAN+U (U = 2.7 eV on Mo)", "starting_structure": "a calculated one from the Alexandria database"}, "ground_state": {"method": "r²SCAN+U", "program": "dft", "energy_above_hull_meV_per_atom": 3, "magnetic_order": "antiferromagnetic"}, "notes_on_the_results": {"notes": ["The plasma frequency is 5.01 eV along b, 2.11 along a and 0.72 normal to the ab plane, with a root mean square of 3.17. On their own k-mesh, these sums have 0.12 states per eV and atom at the Fermi level.", "The resistivity times λ is 13.7 × 10⁻¹⁶ Ω m² along b, 67.0 along a and 553 normal to the ab plane, with a harmonic mean of 33.4.", "The remaining notes are on the crystal's structure and ground state.", "The crystal's relaxation began in space group Ima2 with 8 atoms in the primitive cell, and didn't keep that symmetry.", "Against the structure on which the magnetic orders were first compared, the lowest one's relaxation shifts atoms by up to 0.11 Å.", "The crystal comes out as a metal with its U, which suits insulators: a U favours moments, and an order of charges or orbitals that would open a gap can be missed."]}, "run_times": {"this_property": ["r²SCAN+U single point with band energies, 5 runs (16 atoms, 500 k-points, spin-polarised): from 53 s (bands at 242 k-points) to 97 s (bands at 632 k-points) on 16 vCPUs, summing to 6.4 min.", "BoltzTraP2, band interpolation and Boltzmann transport, 3 runs (16 atoms, 6 bands): from 4 s (242 irreducible k-points) to 5 s (632 irreducible k-points) on 4 vCPUs (Intel Xeon), summing to 14 s.", "Together these used 1.7 vCPU-hours."]}}